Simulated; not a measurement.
{"material": "amorphous Ge₃₉Si₁₀S₅₁", "family": "infrared chalcogenide glasses", "design": {"base": "S", "second": "Si", "second_percent": 10, "third": "Ge", "third_percent": 39, "fourth": null, "fourth_percent": 0}, "nominal_atomic_percent": {"Ge": 39.0, "S": 51.0, "Si": 10.0}, "method": "One cell of this glass, which learned potentials quenched from the melt and DFT then relaxed. One cell's values scatter about the glass's. The melts were cooled under a load, which was chosen to bring six trial glasses near their measured densities. So fast a quench leaves more disorder than a real glass has, and the composition may really crystallise or unmix. VASP then calculated the cells in r²SCAN+rVV10 at one k-point, without spin. A cell counts as relaxed if no force is over 0.15 eV/Å. A learned potential proposes how the ions follow a strain or a field, and directions in which it slides are pinned. That can leave one cell's modulus a fifth too high. The moduli are Voigt's averages, an upper bound. Neighbours are counted within 0.4 Å of the sum of their covalent radii but not across four-membered rings, and their means are over the atoms. The mean bond length averages each kind of bond's median. The formation energy is from the elements' crystals and molecules, whose runs had their own cutoff and k-meshes, with no correction. The electrons' responses are plain r²SCAN's. The spectrum is of independent electrons on a finer mesh, with the empty bands raised by HSE06's shift. Tauc's line is fitted where α is 100,000 to 400,000 per cm. The index is at 1550 nm, from that spectrum alone. The index leaves out the defects' absorption, below the Tauc gap or under 0.25 eV in r²SCAN. A nearly gapless cell's index can be a fifth from the others'.", "check_against_measurements": {"summary": "Against measurements on chalcogenide films and glasses, this method's mean error, and its root-mean-square error in a change, were: density 3% low and 4% (32 cases, and 1 with no value); Young's modulus 14% low and 20% (32 cases); index 7% high and 11% (18 cases); dielectric constant κ 4% high and 24% (8 cases, and 2 with no value); Tauc gap 22% low and 29% (27 cases). Over amorphous materials of all sorts, they were 1% high and 2% for 50 bond lengths, and 1% high and 13% for 53 coordination numbers. Between like materials the Tauc gap did no better than predicting no change. There were too few cases to judge dielectric constant κ. No formation energy or thermal conductivity was compared.", "properties": {"density": {"bar": "met", "least_change_taken_as_resolved": "10%"}, "Young's modulus": {"bar": "missed, with an error in a change of 20%, against a bar of 13% and 44% for predicting no change", "least_change_taken_as_resolved": "22%"}, "refractive index": {"bar": "missed, with an error in a change of 11%, against a bar of 3.5% and 22% for predicting no change", "least_change_taken_as_resolved": "13%"}, "mean bond length": {"bar": "missed, with an error in a change of 2.7% among films, against a bar of 2% and 22% for predicting no change", "least_change_taken_as_resolved": "4%"}, "mean coordination number": {"bar": "missed, with an error in a change of 13% (15% among films), against a bar of 10% and 69% for predicting no change", "least_change_taken_as_resolved": "17%"}}, "failed": {"Tauc gap, between like materials": "an error in a change of 29%, against a bar of 9% and 24% for predicting no change"}}, "atoms_in_the_cell": {"Ge": 39, "S": 51, "Si": 10}, "density_g_per_cm3": 3.278, "youngs_modulus_gpa": 33.369, "mean_coordination": 2.9, "mean_bond_length_angstrom": 2.315, "formation_energy_ev_per_atom": -0.28, "static_dielectric_constant": 14.236, "refractive_index": 2.83, "tauc_gap_ev": 1.2, "bulk_modulus_gpa": 24.518, "shear_modulus_gpa": 13.105, "electronic_dielectric_constant": 7.656, "hse06_gap_between_levels_at_gamma_ev": 1.376, "failures": [], "structure_from_the_learned_potential": {"cubic_cell_side_angstrom": 13.39, "positions_angstrom": {"Ge": [[3.12, 2.361, 4.941], [7.26, 7.016, 11.175], [9.711, 7.119, 10.574], [11.977, 3.691, 1.484], [11.153, 7.63, 2.735], [7.182, 12.087, 7.997], [7.85, 10.416, 11.784], [8.441, 3.409, 0.953], [1.933, 11.21, 5.266], [8.617, 12.027, 10.052], [2.437, 4.903, 7.812], [4.126, 7.337, 13.08], [12.026, 3.307, 8.116], [7.092, 2.17, 9.337], [4.428, 2.823, 0.106], [3.601, 0.008, 10.805], [4.302, 9.228, 1.363], [10.116, 4.564, 7.059], [11.493, 0.118, 10.979], [8.862, 1.597, 7.514], [0.199, 5.894, 10.581], [3.869, 0.576, 1.347], [0.259, 3.429, 3.24], [1.778, 11.506, 12.615], [12.983, 12.283, 5.531], [10.367, 5.686, 12.573], [2.664, 8.883, 4.842], [1.092, 2.856, 7.897], [6.413, 9.692, 5.182], [12.771, 5.092, 13.004], [4.406, 6.085, 3.678], [4.803, 8.535, 3.687], [4.961, 11.573, 0.599], [6.215, 9.709, 7.767], [9.015, 13.252, 0.419], [2.991, 4.82, 5.355], [0.486, 5.137, 5.086], [6.221, 4.444, 0.863], [9.872, 4.528, 2.74]], "S": [[6.85, 6.28, 6.342], [6.238, 9.031, 11.187], [3.411, 8.004, 6.795], [9.972, 12.823, 3.339], [1.978, 9.387, 1.635], [0.324, 9.736, 7.835], [1.769, 1.304, 6.446], [5.799, 0.222, 8.906], [9.239, 3.737, 12.274], [2.31, 3.706, 13.068], [4.151, 11.236, 11.853], [10.448, 6.601, 6.197], [9.704, 9.106, 12.205], [10.751, 9.766, 1.812], [1.464, 1.914, 9.966], [8.845, 4.85, 8.942], [3.019, 6.018, 1.718], [6.379, 6.61, 0.042], [0.628, 6.385, 7.846], [13.0, 7.023, 1.033], [11.774, 11.94, 12.839], [5.795, 3.42, 7.736], [13.114, 12.335, 2.948], [5.781, 6.03, 9.825], [2.641, 5.196, 10.178], [2.956, 12.125, 3.419], [0.861, 7.403, 4.166], [2.256, 0.39, 12.982], [8.376, 8.686, 4.535], [11.775, 10.248, 5.165], [9.022, 3.117, 5.802], [5.988, 4.636, 3.103], [7.435, 1.396, 1.102], [2.518, 8.662, 10.009], [12.101, 4.164, 10.202], [11.085, 1.299, 8.165], [5.076, 1.246, 4.792], [8.568, 13.014, 6.494], [6.401, 11.687, 4.027], [9.612, 6.449, 1.314], [9.055, 0.47, 11.302], [3.784, 11.722, 6.535], [2.176, 2.23, 2.875], [10.831, 11.38, 9.645], [12.847, 8.999, 11.233], [1.1, 12.011, 10.309], [12.172, 2.015, 4.365], [8.45, 8.896, 8.031], [11.625, 1.474, 0.922], [7.325, 11.289, 0.402], [4.714, 2.484, 11.212]], "Si": [[8.549, 7.614, 6.362], [2.709, 3.258, 11.051], [0.838, 9.982, 9.908], [4.581, 12.555, 4.726], [1.427, 7.412, 2.084], [1.762, 8.168, 8.067], [11.301, 10.417, 11.524], [11.702, 0.619, 2.866], [6.851, 5.172, 8.178], [11.304, 11.092, 3.325]]}}, "structure_relaxed_by_dft": {"cubic_cell_side_angstrom": 13.399, "positions_angstrom": {"Ge": [[3.089, 2.343, 4.903], [7.333, 6.994, 11.218], [9.786, 7.177, 10.608], [11.927, 3.711, 1.496], [11.135, 7.686, 2.802], [7.2, 12.066, 7.991], [7.863, 10.408, 11.831], [8.443, 3.427, 0.975], [1.939, 11.216, 5.279], [8.613, 12.008, 10.076], [2.374, 4.894, 7.713], [4.112, 7.32, 13.126], [12.021, 3.299, 8.102], [7.113, 2.156, 9.348], [4.379, 2.866, 0.084], [3.578, 13.385, 10.763], [4.332, 9.23, 1.38], [10.127, 4.555, 7.016], [11.496, 0.128, 10.96], [8.847, 1.586, 7.503], [0.098, 5.834, 10.624], [3.779, 0.656, 1.345], [0.252, 3.464, 3.195], [1.781, 11.53, 12.643], [12.986, 12.277, 5.596], [10.34, 5.779, 12.652], [2.65, 8.871, 4.868], [1.071, 2.836, 7.852], [6.431, 9.715, 5.209], [12.705, 5.105, 13.04], [4.435, 6.092, 3.722], [4.812, 8.55, 3.716], [4.954, 11.615, 0.627], [6.261, 9.674, 7.81], [9.021, 13.252, 0.433], [2.93, 4.791, 5.285], [0.423, 5.136, 5.061], [6.215, 4.455, 0.869], [9.851, 4.547, 2.784]], "S": [[6.884, 6.275, 6.37], [6.26, 9.002, 11.208], [3.429, 8.034, 6.839], [9.972, 12.908, 3.351], [1.99, 9.365, 1.648], [0.297, 9.724, 7.871], [1.778, 1.262, 6.425], [5.823, 0.197, 8.892], [9.207, 3.831, 12.28], [2.356, 3.876, 12.903], [4.196, 11.287, 11.842], [10.484, 6.597, 6.169], [9.744, 9.117, 12.26], [10.74, 9.82, 1.86], [1.506, 1.95, 9.919], [8.896, 4.8, 8.927], [3.034, 5.979, 1.759], [6.403, 6.627, 0.063], [0.618, 6.408, 7.82], [12.991, 7.016, 1.063], [11.821, 11.965, 12.851], [5.813, 3.418, 7.698], [13.103, 12.355, 3.022], [5.878, 5.927, 9.897], [2.76, 5.21, 9.97], [2.963, 12.109, 3.418], [0.847, 7.399, 4.175], [2.225, 0.432, 12.962], [8.358, 8.656, 4.505], [11.668, 10.307, 5.231], [9.033, 3.1, 5.764], [6.008, 4.644, 3.125], [7.419, 1.401, 1.053], [2.507, 8.66, 10.036], [12.12, 4.026, 10.249], [11.084, 1.273, 8.124], [5.065, 1.252, 4.748], [8.587, 12.985, 6.487], [6.424, 11.705, 4.039], [9.577, 6.493, 1.379], [9.046, 0.469, 11.27], [3.826, 11.711, 6.53], [2.08, 2.094, 2.875], [10.866, 11.392, 9.68], [12.874, 8.993, 11.291], [1.1, 11.998, 10.327], [12.176, 2.067, 4.373], [8.53, 8.905, 8.014], [11.686, 1.487, 0.919], [7.325, 11.309, 0.43], [4.748, 2.442, 11.217]], "Si": [[8.572, 7.613, 6.355], [2.804, 3.304, 10.929], [0.83, 9.969, 9.936], [4.588, 12.56, 4.716], [1.429, 7.389, 2.089], [1.76, 8.184, 8.091], [11.339, 10.436, 11.56], [11.723, 0.658, 2.884], [6.901, 5.131, 8.188], [11.27, 11.15, 3.37]]}}, "run_times": ["melt and quench on a learned NEP in LAMMPS, and an anneal on PET-MAD-S 1.6, 6 runs (100 atoms): 1,423 to 1,471 s each on 4 vCPUs (AMD EPYC).", "r²SCAN+rVV10 relaxation in VASP, 6 runs (100 atoms): 451 to 1,882 s each on 16 vCPUs (AMD EPYC).", "r²SCAN response to a field in VASP, 4 runs (100 atoms): 1,420 to 2,083 s each on 16 vCPUs (AMD EPYC, Intel Xeon).", "r²SCAN+rVV10 force constants in VASP, 4 runs (100 atoms): 397 to 1,100 s each on 16 vCPUs (AMD EPYC, Intel Xeon).", "r²SCAN+rVV10 elastic constants in VASP, 6 runs (100 atoms): 708 to 1,444 s each on 16 vCPUs (AMD EPYC, Intel Xeon).", "HSE06 levels in VASP, 4 runs (100 atoms): 108 to 185 s each on 16 vCPUs (AMD EPYC, Intel Xeon).", "r²SCAN optical spectrum in VASP, 4 runs (100 atoms): 402 to 553 s each on 16 vCPUs (AMD EPYC, Intel Xeon)."]}